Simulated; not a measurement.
{"formula": "Sr2La3CuFe4O15", "space_group": "R-3m", "property": "magnetic ground state among collinear orders", "method": {"name": "r²SCAN+U (U = 3 eV on Cu and 2.5 eV on Fe)", "program": "dft", "known_error": "On oxides and halides with a U in our tests, it told rightly whether a magnet has a net moment or is an antiferromagnet in 158 of 184, missed measured ordered moments by 0.3 μB on average, and gave an order to 10 of 11 that really have none. Its competing phases and elements may have used one too. Put on one zero, their energies agreed within 0.13 meV per atom in nine of ten, but about one magnetic run in fifty ended in another state."}, "notes": ["The moments are spins alone, and a site's is that within a sphere whose radius is about 0.4 of its atom's shortest bond.", "A label such as Fe1 counts that element's sites, in the structure's order.", "The polarisation is averaged over about 0.1 eV."], "caution": "Some of these results are doubtful; see the notes after them.", "values": {"magnetic_order": "ferrimagnetic", "kind_of_order_is_decided_in_this_method": true, "net_moment_μB_per_formula_unit": 16.0, "magnetisation_T": 0.64, "site_moments_μB": {"Cu": -0.82, "Fe1": 3.64, "Fe2": 3.64, "O1": 0.09, "O3": 0.1}, "spin_polarisation_at_fermi_level_percent": 100, "whole_band_gap_of_the_insulating_spin_eV": 1.95, "list_of_orders": [{"order": "parallel spins on Fe1 and Fe2 with Cu opposed", "energy_meV_per_magnetic_atom": 0}, {"order": "spins opposed in none of the Fe1–Fe2 pairs at 3.88 Å, all of the Fe2–Fe2 pairs at 3.88 Å and none of the Fe1–Fe1 pairs at 5.47 Å", "energy_meV_per_magnetic_atom": 30}, {"order": "spins opposed in all of the Fe1–Fe2 pairs at 3.88 Å, none of the Fe2–Fe2 pairs at 3.88 Å and none of the Fe1–Fe1 pairs at 5.47 Å", "energy_meV_per_magnetic_atom": 46}, {"order": "spins opposed in all of the Fe1–Fe2 pairs at 3.88 Å, all of the Fe2–Fe2 pairs at 3.88 Å and none of the Fe1–Fe1 pairs at 5.47 Å", "energy_meV_per_magnetic_atom": 149}]}, "structure": {"cell": {"a": 5.486, "c": 33.545}, "sites": [["Sr", "6c", 0, 0, 0.4011], ["La", "3a", 0, 0, 0], ["La", "6c", 0, 0, 0.1986], ["Cu", "3b", 0, 0, 0.5], ["Fe", "6c", 0, 0, 0.1002], ["Fe", "6c", 0, 0, 0.2999], ["O", "9e", 0.5, 0, 0], ["O", "18h", 0.162, 0.838, 0.1341], ["O", "18h", 0.1668, 0.8332, 0.9341]], "relaxed_in": "r²SCAN+U (U = 3 eV on Cu and 2.5 eV on Fe)", "starting_structure": "a calculated one from the Materials Project"}, "ground_state": {"method": "r²SCAN+U", "program": "dft", "energy_above_hull_meV_per_atom": 17}, "notes_on_the_results": {"notes": ["By their coarse meshes of k-points, the list's energies can be several meV off.", "Spins are opposed in all of the Cu–Fe1 pairs at 3.87 Å and in none of the Fe1–Fe2 pairs at 3.88 Å. The pairs that O bridges at over 140° are Cu–O–Fe at 3.87 Å (177°), all opposed; and Fe–O–Fe at 3.88 Å (179 to 180°), all parallel.", "This is the lowest state found from 20 collinear starts. The list's distances and energies, per Cu or Fe atom, are from rougher runs with fewer k-points, on the structure relaxed from parallel spins. With the two compared states relaxed and with the full k-points, the best other state whose large spins aren't parallel lies 14.2 meV per Cu or Fe atom higher. The list leaves out further states, from +84 up.", "The Fe ions lie on a symmetry axis and, by a rough count from the net moment, may have their d level partly filled, and no run started from a Jahn–Teller distortion that alternates from ion to ion. So r²SCAN+U could have missed a gap that needs such a distortion, or an order of the orbitals or charges.", "The electrons with a U may settle in several states, and this is the lowest that a search found in this cell.", "It is a half-metal, with its gap in the minority spin.", "The crystal comes out as a metal with its U, which suits insulators: a U favours moments, and an order of charges or orbitals that would open a gap can be missed."]}}